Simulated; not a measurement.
{"fragment": "SiH2I2", "formula": "SiH2I2", "covered_by": "CO*, 4 in the cell, or 3.6 a nm²", "face": "CoSi₂(111)", "about": "Part of a network of reactions for the thermal atomic layer deposition of CoSi2 on itself. The slab was cut from the crystal at rev-vdW-DF2's lattice (a = 5.349 Å), and is 10.7 Å thick, with its lowest 50% of atoms held and Si outermost. In rev-vdW-DF2 it had the lowest surface energy of 18 endings of 9 low-index faces that aren't polar, each in its smallest cell, at chemical potentials midway between those of the film's equilibria with its two neighbouring solids. In rev-vdW-DF2's tests of this slab with Cl, CO and an adatom, a finer k-mesh than the energies' moved an energy of adsorption by up to 0.02 eV (1.6%), a wider cell (where the site was the same) by 0.01 eV (1.2%), and more held layers by 0.09 eV (7.5%), where the percentages are of those energies' mean size.", "method": "Plane-wave PAW DFT in our DFT code. rev-vdW-DF2 made the structures and vibrations, from starts that learned potentials proposed, and r²SCAN+rVV10, optB88-vdW and RPBE are single points on those structures. optB88-vdW is close kin to rev-vdW-DF2, so their agreement shows little. RPBE has no dispersion, so it binds large fragments too weakly, to the slab and to each other. A star marks what is adsorbed. Energies are electronic, with no zero-point energy unless they say so. PET-MAD ran with D3 dispersion. The slab is Co36Si72, with its lowest 54 atoms held, in a cell of 1.12 nm² by 30 Å, with a dipole correction. Its k-mesh is 2×2 shifted for structures and 3×3 shifted for energies, which are extrapolated from a Gaussian smearing of 0.2 eV. Each energy had a search for lower electronic states. rev-vdW-DF2's also tested for a magnet, and the other methods have spin only where it found one. In a bond or a structure the slab's atoms are marked (s) and the layer's (l), and z is from the slab's highest atom under the layer alone. Atoms count as bonded within 1.22 times the sum of their covalent radii plus 0.1 Å, and hollows of different stacking aren't told apart. Wavenumbers are with the slab held still, so by the reduced mass the stretch of a bond to one of its atoms is too low, by up to about half where that atom is much the lighter. The layer is held still too, so the stretch of a heavy atom's bond to one of its light atoms can be several times too low. The layer's copies are spectators, and whatever the equation names is added to them. Every structure has that same count, which stay whole on the slab but are arranged anew, and its energy is taken against the layer alone, as its own search arranged it, which needn't be the lowest way. What is added can squeeze the spectators into the rest of a small cell, which can cost more than on a wide face at this coverage. Only a metal atom that is added, bare or in a complex, may bond to spectators, and not if one of its ligands is their like. Any other bond to one counts as another species, and so as another step. Whether such a layer would form, or last at a process's temperature, isn't tested here.", "the_layer_alone_in_rev-vdW-DF2": {"copies_by_their_bonds": {"C to 1 Co": 4}}, "known_errors": ["Against 9 binding energies of H, O and small molecules on Ru, Rh and Ir, derived from measurements, the mean absolute error was 0.33 eV (29% of the mean size) in rev-vdW-DF2, 0.49 (43%) in r²SCAN+rVV10, 0.33 (29%) in optB88-vdW and 0.29 (25%) in RPBE. In rev-vdW-DF2, all of them were too strong. RPBE's error is mostly that of NH₃ and two alkanes, which it binds too weakly or not at all. In rev-vdW-DF2, 7 differences between them of over 0.2 eV (0.61 on average) were 25% off, and 100% had the right sign. So rev-vdW-DF2 missed our pass mark (0.2 eV and 25%, with differences under 50% off and 85% right in sign). Trends between faces are barely tested. No measured case had a halogen, a precursor or a large ligand, or was on Mo or a compound.", "That check is of clean faces. Among spectators only two values were checked, water's binding among O on Ru and CO's barrier to burning among O on Rh (with 0.44 of a layer, against the measured 0.5), and the mean absolute error was 0.18 eV (20% of the mean size) in rev-vdW-DF2, 0.33 (37%) in r²SCAN+rVV10, 0.18 (21%) in optB88-vdW and 0.27 (30%) in RPBE. These are too few for a pass.", "A lower arrangement may exist. A fragment that is no step's reactant has seldom had such a start.", "Of 161 random states and tops on covered faces, a search twice as long from another seed found one lower by over 0.1 eV for 29 (18%), by 1.12 eV at most, and only a higher one for 25. It found one for 1 of the 2 that had none.", "In 14 random cases with no spin in the narrower cells, VASP's r²SCAN+rVV10 gave the saddles' heights over their two ends within 0.008 eV of this program's on average (1.0% of their mean size), and 0.04 eV at worst."], "search": "The learned potential PET-MAD relaxed 56 starts, and then 32 changes to the lowest. The starts brought the free molecule down onto the layer or into a hole in it, or took its poses from the clean face, so a lower form may lie behind a barrier. Another learned potential relaxed the lowest again. DFT relaxed 5 of the proposed structures.", "reaction": "SiH2I2(g) → SiH2I2*", "its_energy_eV": {"covered": {"rev-vdW-DF2": -0.59, "r²SCAN+rVV10": -0.56, "optB88-vdW": -0.74, "RPBE": 0.34, "range": "1.08 eV, 194% of their mean size (0.18 eV without RPBE)", "signs": "differ, but only by RPBE's"}, "clean": {"rev-vdW-DF2": -0.53, "r²SCAN+rVV10": -0.53, "optB88-vdW": -0.63, "RPBE": 0.24}}, "rise_from_the_clean_face_eV": {"rev-vdW-DF2": -0.06, "r²SCAN+rVV10": -0.03, "optB88-vdW": -0.11, "RPBE": 0.1, "range": "0.21 eV, of values near zero (0.08 eV without RPBE)", "signs": "differ, but only by RPBE's"}, "in_rev-vdW-DF2": {"bonded": "no bond to the slab", "bonded_on_the_clean_face": "no bond to the slab", "bonds_to_the_slab_Å": "none, and the nearest contact is 3.20 Å", "own_bonds_Å": {"I1–Si2": 2.45, "Si2–H3": 1.49, "Si2–H4": 1.49, "Si2–I5": 2.46}, "bader_charge_e": 0.09, "bader_charges_e": {"I1": -0.48, "Si2": 2.27, "H3": -0.62, "H4": -0.61, "I5": -0.47}, "work_function_eV": {"the_layer_alone": 5.38, "with_it": 4.89}, "wavenumbers_cm-1": "15 19 21 25 29 68 84 311 363 470 625 740 873 2150 2194", "to_the_nearest_spectators_Å": ["I1–O(l) 3.75", "I5–O(l) 3.89", "I5–O(l) 4.31"], "structure_Å": "I1 0.00 0.00 3.42; Si2 -1.26 -2.06 3.84; H3 -2.43 -2.08 2.92; H4 -1.64 -2.14 5.27; I5 0.14 -4.02 3.30; O(l) -3.44 1.26 2.63; O(l) -3.49 -5.26 2.63; O(l) 4.20 -5.30 2.62"}, "run_times": ["a search for a fragment's layers with the learned potential PET-MAD (144 atoms): 5,457 s on 16 vCPUs (AMD EPYC).", "anneals by molecular dynamics, and relaxations with a learned potential, and not DFT (116 atoms): 148 s on one shared H100.", "relaxations with a learned potential, and not DFT, 2 runs (116 to 121 atoms): 1 s each on one shared H100.", "rev-vdW-DF2 relaxation of a slab in our DFT code, 9 runs (116 to 121 atoms): 78 to 1,359 s each on 16 vCPUs (AMD EPYC, Intel Xeon).", "rev-vdW-DF2 single point on a slab in our DFT code, with a search for lower electronic states, 4 runs (116 to 121 atoms): 44 to 1,535 s each on 16 vCPUs (AMD EPYC, Intel Xeon).", "a search for a fragment's poses with the learned potential PET-MAD (113 atoms): 597 s on 16 vCPUs (AMD EPYC).", "a search for a fragment's poses among spectators with the learned potential PET-MAD (121 atoms): 418 s on 16 vCPUs (AMD EPYC).", "r²SCAN+rVV10 single point on a slab in our DFT code, with a search for lower electronic states, 2 runs (116 to 121 atoms): 662 to 807 s each on 16 vCPUs (Intel Xeon).", "optB88-vdW single point on a slab in our DFT code, with a search for lower electronic states, 2 runs (116 to 121 atoms): 62 to 160 s each on 16 vCPUs (AMD EPYC).", "RPBE single point on a slab in our DFT code, with a search for lower electronic states, 2 runs (116 to 121 atoms): 39 to 55 s each on 16 vCPUs (AMD EPYC).", "rev-vdW-DF2 force constants of an adsorbate by finite differences in our DFT code (121 atoms): 442 s on 16 vCPUs (AMD EPYC)."]}